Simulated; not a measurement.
{"compound": "Al(C2H6Te)Br3", "formula": "C2H6AlBr3Te", "g_per_mol": 424.4, "ligands_with_charges_guessed_from_their_bond_lengths": {"C2H6Te": "C[Te]C, bound by 1 Te", "Br": "[Br-], bound by 1 Br"}, "crystal": "The start is a measured structure (at 100 K, George et al., 2014, doi:10.1039/c3dt52991f; COD 7029110). As it's used here, it's in Pbcm and is made of molecules, with 4 C2H6AlBr3Te in a primitive cell.", "method": "Plane-wave PAW DFT in VASP 6.6.1, at 520 eV, without spin–orbit coupling. rev-vdW-DF2 relaxed the crystal, with its cell and in its starting symmetry unless a mode at Γ proved clearly unstable, and the free molecule. r²SCAN-D4, r²SCAN+rVV10 and, in all but the dearest crystals, PBE0-D4 are single points on those structures. The compound is taken to stay this crystal and to evaporate whole: melting, other crystal forms, the loss of a ligand and decomposition weren't calculated, so a value doesn't show that it can be sublimed. Each molecule is in a cube that keeps it over 9 Å from its images, with a dipole correction. The crystal's k-mesh is 3×2×2 for its energies, in a primitive cell of 6.6×10.6×13.4 Å. PBE0's exact exchange is cut off at 7 Å in both phases. No larger or smaller molecule was tried in the vapour. Every method shares rev-vdW-DF2's harmonic vibrations. The crystal has no thermal expansion or disorder, which overstates the entropy of sublimation and the pressure. The gas is ideal, with one conformer and any mirror image. Above its melting point the real pressure is the liquid's, which is lower. The vibrations come from finite differences, of 0.015 Å in the gas and 0.015 Å in the crystal, in a cell of 104 atoms at one k-point, with Phonopy and no dipole–dipole correction. Imaginary modes count as real, and none as under 8 cm⁻¹. By our own approximation, each group that can turn has a weak further spring, so that its entropy tends to a free rotor's and doesn't grow without limit.", "known_errors": ["In a check against measurements, rev-vdW-DF2 met our marks for enthalpies and temperatures, but missed our mark for changes between like compounds. They're mostly halides, carbonyls, cyclopentadienyls and β-diketonates, with no amide or alkoxide. Some vibrations, single points and gases' shapes were redone after its first scores.", "On 69 measured crystals the enthalpy's mean error was 13% in rev-vdW-DF2, 13% in r²SCAN-D4, 19% in r²SCAN+rVV10 and 11% in PBE0-D4, with biases of +8%, +3%, +17% and +3%. Part of that is the measurements', as two of one compound differ by 13% on average, in the 39 that have several. In rev-vdW-DF2 the change between 92 like pairs was off by 14 kJ/mol (81% of its mean size), with the right sign in 40 of the 53 changes of 10 kJ/mol or more.", "On 29, the kelvins at which a measured pressure is reached were off by 8%, 12%, 8% and 12%, in that order of methods, and the pressures by a mean 1.0, 1.6, 1.0 and 1.7 powers of ten. For the 16 metal-organics, hypothetical packings included, log10 of the calculated pressure over the measured one averaged +1.2, +1.9, +0.1 and +2.4, and 9 M(acac)3's entropies of sublimation were 12 to 20% too high, which r²SCAN+rVV10's high enthalpies offset.", "Hypothetical packings were off by 24% in 25 enthalpies and 15% in 6 temperatures, in rev-vdW-DF2. The worst temperature, ZrBr4's, was off by -44%.", "A second DFT program, our DFT code, repeated 44 early crystals' static energies on the same structures. It differed by a mean 1.5% in r²SCAN+rVV10, but was always lower in rev-vdW-DF2: by 4 to 7% for compounds with carbon, and by up to 18% for halides.", "In small crystals, 680 eV (six tested) or finer grids (five) moved the static energies by 0.6% at most. Another 3 Å on the least vacuum and the mesh's least repeat (eleven) moved them by up to 0.3%, or 2% in SbI3. A larger cell for the vibrations moved six crystals' entropies by up to 1.6%, and their lowest optical modes by up to 7%, but in 39 whose first cell had forces of over 0.04 eV/Å it moved the entropy by up to 6%, and in 17 of those a low mode by 10 to 58%. ", "For a random 30 early molecules of over 35 atoms, a longer search of the gas's shapes, from another seed, gained at most 0.6 kJ/mol (0.3% of the static energy). "], "spin": {"net_unpaired_electrons": "0", "about": "No other spin of the crystal's own molecule was calculated."}, "sublimation": [{"change": "Al(C2H6Te)Br3, crystal → Al(C2H6Te)Br3, gas", "static_energy_kJ_per_mol": {"rev-vdW-DF2": 110.2, "r²SCAN-D4": 97.2, "r²SCAN+rVV10": 108.2, "PBE0-D4": 111.5, "range": "14.3 kJ/mol, 13% of their mean size"}, "enthalpy_at_298_K_kJ_per_mol": {"rev-vdW-DF2": 105.1, "r²SCAN-D4": 92.1, "r²SCAN+rVV10": 103.1, "PBE0-D4": 106.4, "range": "14.3 kJ/mol, 14% of their mean size"}, "entropy_at_298_K_and_1_bar_J_per_mol_K": 215, "zero_point_change_kJ_per_mol": -2.7}], "vapour_pressure_over_the_crystal": {"°C": [25, 75, 125, 175], "log10_Pa": {"r²SCAN-D4": [0.1, 4.1, 5.4], "r²SCAN+rVV10": [-1.9, 0.7, 2.6, 4.1], "PBE0-D4": [0.2, 3.7]}, "K_at_which_it_is_133_Pa_(1_Torr)": {"rev-vdW-DF2": 391, "r²SCAN-D4": 342, "r²SCAN+rVV10": 383, "PBE0-D4": 395, "range": "53 K, 14% of their mean size"}}, "parts_of_the_first_static_energy_kJ_per_mol": {"parting_the_rigid_molecules_in_rev-vdW-DF2": 126.9, "their_relaxing_in_the_gas_in_rev-vdW-DF2": -16.7, "the_D4_term_of_r²SCAN-D4": 45.3, "the_D4_term_of_PBE0-D4": 95.1}, "in_rev-vdW-DF2": {"mean_bonds_Å": {"measured": {"Al–Br": 2.286, "Al–Te": 2.693}, "relaxed_crystal": {"Al–Br": 2.315, "Al–Te": 2.718}, "gas": {"Al–Br": 2.291, "Al–Te": 2.735}}, "crystal": {"density_g_per_cm3": 3.02, "short_contacts_between_molecules_Å": {"Br···H": 2.95, "Br···C": 3.62, "C···C": 3.58, "Te···Al": 4.16}, "lowest_optical_modes_at_Γ_cm-1": "11 13 27 29 31 34 35 36 40 41 43 43", "space_group": "Pbcm", "hall_symbol": "-P 2c 2b", "cell_Å_and_degrees": [6.565, 13.397, 10.612, 90.0, 90.0, 90.0], "fractional_sites": "Te 0.8838 0.1451 0.2500; Br 0.3106 0.9272 0.2500; Br 0.8183 0.8806 0.0680; Al 0.9600 0.9457 0.2500; C 0.6539 0.1454 0.3951; H 0.5696 0.2157 0.3838; H 0.7313 0.1415 0.4865; H 0.5552 0.0803 0.3810"}, "gas": {"Al(C2H6Te)Br3": {"search": "The learned potential OrbMol-v2 relaxed 16 shaken starts, with any groups turned, and no other isomer tried. DFT relaxed the shape that it has in the crystal's start, and the potential's lowest. They ended within 0.3 kJ/mol.", "ligand_atoms_at_bonding_distance": "Al has 3 Br and 1 Te", "dipole_D": 6.47, "symmetry_within_0.3_Å": {"symmetry_number": 1}, "lowest_modes_cm-1": "23 45 55 81 83 85 109 119 130 135 171 186", "structure_Å": "Te -0.114 0.378 1.930; Br 0.038 -2.513 -0.666; Br 2.215 0.699 -1.167; Br -1.617 0.831 -1.698; Al 0.172 -0.229 -0.721; C -2.209 -0.120 2.046; C -0.440 2.490 1.638; H -2.612 0.278 2.983; H -2.277 -1.214 2.025; H -2.704 0.313 1.169; H -0.823 2.917 2.571; H 0.531 2.928 1.379; H -1.149 2.608 0.810"}}}, "run_times": ["r²SCAN single point on a molecule, to choose its spin, in VASP (13 atoms): 50 s on 16 vCPUs (AMD EPYC).", "rev-vdW-DF2 relaxation of a crystal and its cell in VASP (52 atoms): 204 s on 16 vCPUs (Intel Xeon).", "rev-vdW-DF2 force constants of a crystal by finite differences in VASP (104 atoms): 2,607 s on 16 vCPUs (AMD EPYC).", "phonons and free energies from the force constants, in Phonopy (52 atoms): 4 s on 4 vCPUs (AMD EPYC).", "single points on a crystal, up to r²SCAN+rVV10, in VASP (52 atoms): 139 s on 16 vCPUs (AMD EPYC).", "single points on a crystal, up to PBE0, in VASP (52 atoms): 1,519 s on 16 vCPUs (AMD EPYC).", "rev-vdW-DF2 single point on a molecule in its crystal's shape, in VASP (13 atoms): 87 s on 16 vCPUs (AMD EPYC).", "a search of a molecule's shapes, with the learned potential OrbMol-v2 (13 atoms): 17 s on 8 vCPUs (AMD EPYC).", "rev-vdW-DF2 relaxation of a molecule in VASP, 2 runs (13 atoms): 160 to 505 s each on 16 vCPUs (AMD EPYC).", "rev-vdW-DF2 force constants of a molecule by finite differences in VASP (13 atoms): 1,391 s on 16 vCPUs (AMD EPYC).", "single points on a molecule, up to r²SCAN+rVV10, in VASP (13 atoms): 217 s on 16 vCPUs (AMD EPYC).", "single points on a molecule, up to PBE0, in VASP (13 atoms): 93 s on 16 vCPUs (AMD EPYC)."]}